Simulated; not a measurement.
{"title": "GaCH₃(g) → GaCH₃*, on AlAs(001)-c(4×4)β", "sort": "adsorption of a growth species", "process": "epitaxy on AlAs from the vapour, or its doping, pretreatment or contamination", "equation": "GaCH₃(g) → GaCH₃*", "surface": "AlAs(001)-c(4×4)β: blocks of three As dimers on a whole layer of As. It is clean. In the equation, * marks a group on the surface.", "molecules": ["monomethylgallium"], "series": [{"series": "adsorption of a growth species, as the crystal changes (reaction: GaCH₃(g) → GaCH₃*; face: (001)-c(4×4)β; cover: none)", "what_changes": "the crystal", "here": "AlAs"}, {"series": "adsorption of a growth species, as the face changes (reaction: GaCH₃(g) → GaCH₃*; crystal: AlAs; cover: none)", "what_changes": "the face", "here": "(001)-c(4×4)β"}, {"series": "adsorption of a growth species, as the reaction changes (crystal: AlAs; face: (001)-c(4×4)β; cover: none)", "what_changes": "the reaction", "here": "GaCH₃(g) → GaCH₃*"}], "method": {"slab": "The slab has 8 atomic layers, and was built at the bulk's r²SCAN+rVV10 lattice constants. Its lowest two layers are held, as is the underside's ending of H on three dangling bonds in four. The top's reconstruction and cover were chosen, and weren't tested against others. For this record DFT relaxed all but the 28 held atoms of the slab's 74 (Al₂₄As₃₈H₁₂), in a periodic cell of 11.33 by 11.33 Å at 90° (1.28 nm²) that is 25 Å high. Any DFT that went into making the slab beforehand, as for its lattice constants, was done in our DFT code, another plane-wave PAW code.", "dft": "Plane-wave PAW DFT in VASP 6.6.1, with a cutoff of 500 eV, a 2×2 mesh of k-points shifted from Γ by 0.5 and 0.5 of a step, Gaussian smearing of 0.02 eV and a dipole correction. Each gas is one molecule in a box, at the same cutoff. The PAW datasets are VASP's Al, As_d, C_GW_new, Ga_d and H_GW, whose projectors are applied in real space on slabs. Structures were converged on r²SCAN+rVV10's own forces, to 0.03 eV/Å unless a doubt says otherwise, by our optimiser, in which a learned potential only chooses the next point. Each energy is then a single point from a fresh start, with its total moment held at a whole number. Where a closed shell on a slab had orbitals that polarise easily, or a narrow gap, a start with opposed moments was tried too, and a triplet if that won, if the gap was narrow or, in r²SCAN+rVV10, if one atom had filled and empty levels close together. A molecule with a small gap was tried at other total moments. Other methods began from r²SCAN+rVV10's moments, and on a slab kept an open shell's total. The lowest state is given, and that search can miss a lower one. The values in HSE06-D3(BJ), rev-vdW-DF2 and RPBE are such single points on r²SCAN+rVV10's structures, and not those methods' own minima or saddles. RPBE has no dispersion term, so can put a state that dispersion binds, as it does a large adsorbed molecule, far too high. Short launches in RPBE start each run, seed its spins, and print the charges of r²SCAN+rVV10's orbitals, which they then hold still. Their energies and forces, of which VASP can warn, aren't used.", "search": "Where a state's sites or forms were searched, that was done with the potential PET-MAD (PET-MAD-S 1.6, learned from r²SCAN without spin), with D3(BJ) added. DFT relaxed the lowest few, and its lowest is given, passing over any that were seen to have split or swapped atoms. A lower form may exist. Further starts, with the atom inside an opened dimer, were built by rule. The potential also began with the molecule inside the surface's bonds, and from the forms that like molecules took on like faces."}, "known_errors": ["This sort of step hasn't been checked against measurements. Where 17 of our saddles' energies from the gas were set against experiments, mostly for small molecules on silicon and metals, r²SCAN+rVV10 was off by 0.38 eV on average (70% of their mean size), and too low in 16. On the same structures the error was 0.30 eV (55%) in rev-vdW-DF2, 0.28 eV (51%) in RPBE. These checks, and any counts of repeated searches, are from calculations in our DFT code, another code. On our DFT code's structures for 81 cases, VASP's barriers and energies differed from that code's by a mean 0.016 eV in r²SCAN+rVV10 (1.4% of their mean size), by 0.009 eV or less in HSE06-D3(BJ) and RPBE (under 1%), and by 0.031 eV in rev-vdW-DF2 (3%). In the 38 quickest of 64 cases that were repeated whole, r²SCAN+rVV10's values differed by a median 0.013 eV (1%). But three of those searches ended with another path or site, and had values up to fourfold, or 1.5 eV, apart.", "In our DFT code, a finer k-mesh moved barriers and reaction energies by under 0.01 eV on average (under 1%), and by 0.17 eV at most.", "Energies are electronic ones, extrapolated to no smearing, with no zero-point, thermal or entropy terms and no spin–orbit coupling. They hold for this slab and coverage, and the slab's size wasn't varied for this case."], "doubts": ["Some of these results are doubtful; see the notes after them."], "values": [{"quantity": "adsorption energy", "definition": "The energy with the molecule in the lowest place that was found, less that of the surface and the molecule apart, so it's negative where it binds. No path from the gas was calculated. Forms in which its metal takes a lattice atom's site, or its ligand passes to the surface, can lie lower, and were passed over.", "eV": {"r²SCAN+rVV10": -2.24, "HSE06-D3(BJ)": -2.29, "rev-vdW-DF2": -1.8, "RPBE": -1.25}, "agreement": "The slab's 3 methods with dispersion agree on the sign, and span 0.49 eV, or 22% of r²SCAN+rVV10's value. RPBE, without dispersion, has the same sign as r²SCAN+rVV10."}], "notes": ["HSE06-D3(BJ)'s exact exchange is on VASP's coarser grid (PRECFOCK = Fast). "], "states": {"about": "All of these are r²SCAN+rVV10's, unless a key names another method. An atom's number is its place in the cell, and a bonded neighbour is any atom within about 1.3 times the sum of the covalent radii, which at a saddle can be a mere contact. A slab's gap and edges are those of the whole thin slab at its k-points, surface states and underside included, so they aren't the material's own. Those points omit Γ, so they can overstate even the slab's gap, and serve only to compare states. Where a molecule has no bound empty level, its LUMO is a state of its box. The dipole is the whole cell's, and is positive where its positive end is on top. Bader's charges are left out where their basins were doubtful, and on a slab with covalent bonds between like atoms, where their signs can mislead. Hirshfeld's are on another scale, and are usually several times smaller. ", "each": [{"state": "the surface", "formula": "Al₂₄As₃₈H₁₂", "forms_relaxed_by_dft": 1, "gap_eV": {"r²SCAN+rVV10": 1.18, "HSE06-D3(BJ)": 1.64}, "band_edges_from_the_vacuum_eV": {"r²SCAN+rVV10": {"highest_filled": -5.33, "lowest_empty": -4.16}, "HSE06-D3(BJ)": {"highest_filled": -5.56, "lowest_empty": -3.92}}, "dipole_e_Å": -0.37}, {"state": "GaCH₃ in the gas", "formula": "GaCH₃", "bonded_neighbours_Å": {"Ga1": "C2 2.02", "C2": "H5 1.10, H3 1.10, H4 1.10, Ga1 2.02"}, "hirshfeld_charges_e": {"Ga1": 0.22, "C2": -0.29}, "homo_lumo_gap_eV": {"r²SCAN+rVV10": 3.08, "HSE06-D3(BJ)": 3.62}}, {"state": "GaCH₃ on the surface", "formula": "Al₂₄GaAs₃₈CH₁₅", "forms_relaxed_by_dft": 12, "bonded_neighbours_Å": {"Ga75": "C76 1.96, As5 2.43, As1 2.43", "C76": "H79 1.09, H78 1.09, H77 1.09, Ga75 1.96"}, "hirshfeld_charges_e": {"Ga75": 0.25, "C76": -0.23}, "gap_eV": {"r²SCAN+rVV10": 1.19, "HSE06-D3(BJ)": 1.65}, "band_edges_from_the_vacuum_eV": {"r²SCAN+rVV10": {"highest_filled": -5.08, "lowest_empty": -3.89}, "HSE06-D3(BJ)": {"highest_filled": -5.31, "lowest_empty": -3.65}}, "dipole_e_Å": -0.18, "positions_Å": "As1 5.96 0.09 16.86; As5 2.83 -3.07 16.87; Ga75 3.94 -1.04 17.62; C76 3.00 -0.10 19.06; H77 3.72 0.21 19.83; H78 2.53 0.79 18.64; H79 2.24 -0.74 19.50"}]}, "notes_on_the_results": {"doubts": ["With the molecule on it, the slab's own As1–As5 parted, so the adsorption energy includes that opening."]}, "run_times": ["relaxations with the learned potential PET-MAD and D3(BJ), 2 runs (79 atoms): 65 to 250 s each on 8 vCPUs (Intel Xeon).", "r²SCAN+rVV10 relaxation in VASP, with the learned potential PET-MAD choosing the steps, 13 runs (74 to 79 atoms): 749 to 4,357 s each on 32 vCPUs (AMD EPYC, Intel Xeon).", "r²SCAN+rVV10 single point in VASP, after a rough start in RPBE, 13 runs (74 to 79 atoms): 987 to 2,697 s each on 32 vCPUs (AMD EPYC, Intel Xeon).", "rev-vdW-DF2 single point in VASP, after a rough start in RPBE, 2 runs (74 to 79 atoms): 732 to 1,075 s each on 32 vCPUs (AMD EPYC).", "RPBE single point in VASP, after a rough start in RPBE, 2 runs (74 to 79 atoms): 475 to 626 s each on 32 vCPUs (AMD EPYC, Intel Xeon).", "HSE06-D3(BJ) single point in VASP, after a rough start in RPBE, 2 runs (74 to 79 atoms): 11,834 to 11,959 s each on 32 vCPUs (AMD EPYC, Intel Xeon).", "r²SCAN+rVV10 relaxation of a molecule in VASP, with the learned potential PET-MAD choosing the steps (5 atoms): 1,376 s on 8 vCPUs (AMD EPYC).", "r²SCAN+rVV10 single point of a molecule in VASP, after a rough start in RPBE (5 atoms): 331 s on 8 vCPUs (AMD EPYC).", "rev-vdW-DF2 single point of a molecule in VASP, after a rough start in RPBE (5 atoms): 234 s on 8 vCPUs (AMD EPYC).", "RPBE single point of a molecule in VASP, after a rough start in RPBE (5 atoms): 148 s on 8 vCPUs (AMD EPYC).", "HSE06-D3(BJ) single point of a molecule in VASP, after a rough start in RPBE (5 atoms): 182 s on 8 vCPUs (AMD EPYC)."]}